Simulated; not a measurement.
{"formula": "Y2Ni12Si7", "space_group": "P-6", "property": "orbital make-up of the electronic states", "method": {"name": "r²SCAN, with Löwdin's projections of the states", "program": "our DFT code", "known_error": "In our tests on 61 crystals, our DFT code and VASP agreed within 0.05 eV on a centre and 1 point on a share nine times in ten, but another choice of orbitals often changes a share by 10 to 60% of itself, and typically moves a centre by 0.1 eV, or by 0.3 for an early metal's d and 0.7 for a metal's p."}, "notes": ["Our DFT code projects the states on free atoms' orbitals, made orthogonal by Löwdin's method, and our own script averages over energy, so counts and shares are approximate.", "A shell's centre is the mean energy of the middle 80% of its filled states, over all its element's atoms, and its marks are the means around their 10% and 90% points. Its count includes its share of the bonds, so a formally empty shell has one too.", "Energies are from the Fermi level, and states are counted down to −12 eV, or −17 for Y 4d and Si 3p. A shell may have gaps between its marks, so its centre is a mean and needn't be a level. Weight in a distant band can pull a mark far out, and the centre too.", "Densities of states are of both spins, and are converged to about 5%, except beside narrow peaks and in dips. Those at the Fermi level are averaged over about 0.1 eV, so beside a steep edge they take in its tail.", "The rest of the states lies in shells that aren't named, such as most elements' outer s, or in no orbital, as between the atoms. Most metals' empty p shells aren't projected on, so their neighbours' counts and shares take in part of that weight.", "The d shell of Y is wide enough to take in part of the neighbours' states, so its weight in the filled states and at the Fermi level can be too high."], "values": {"filled_shells": {"Y 4d": {"electrons_per_atom": 2.4, "centre_eV": -3.09, "lower_mark_eV": -8.1, "upper_mark_eV": -0.4}, "Ni 3d": {"electrons_per_atom": 8.9, "centre_eV": -2.39, "lower_mark_eV": -4.2, "upper_mark_eV": -1.0}, "Si 3p": {"electrons_per_atom": 3.1, "centre_eV": -4.17, "lower_mark_eV": -6.6, "upper_mark_eV": -1.2}}, "states_at_the_fermi_level_per_eV_per_atom": 0.41, "mean_states_per_eV_per_atom_in_ranges_from_the_fermi_level": {"−1.5 to 0 eV": 0.81, "−0.3 to 0 eV": 0.51, "0 to 0.3 eV": 0.39, "0 to 1.5 eV": 0.37}, "shares_at_the_fermi_level_percent": {"Ni 3d": 56, "Si 3p": 20, "Y 4d": 13, "the rest": 11}, "states_at_the_fermi_level_per_eV_per_atom_of_its_element": {"Y 4d": 0.55, "Ni 3d": 0.4, "Si 3p": 0.25}}, "structure": {"cell": {"a": 9.129, "c": 3.664}, "sites": [["Y", "1a", 0, 0, 0], ["Y", "1d", "1/3", "2/3", 0.5], ["Ni", "3j", 0.1105, 0.3886, 0], ["Ni", "3j", 0.3888, 0.2031, 0], ["Ni", "3k", 0.0396, 0.7583, 0.5], ["Ni", "3k", 0.5537, 0.1273, 0.5], ["Si", "1e", "2/3", "1/3", 0], ["Si", "3j", 0.0604, 0.6114, 0], ["Si", "3k", 0.2656, 0.0341, 0.5]], "relaxed_in": "r²SCAN", "starting_structure": "a calculated one from the Alexandria database"}, "ground_state": {"method": "r²SCAN", "program": "our DFT code", "energy_above_hull_meV_per_atom": 13, "magnetic_order": "none"}, "notes_on_the_results": {"notes": ["Within 1.5 eV of the Fermi level the density of states, per eV and atom and averaged over about 0.1 eV, is highest (2.00) at the lower end of that range. Within 1.5 eV of the Fermi level it is lowest (0.22) at the upper end of that range."]}, "run_times": {"this_property": ["Our DFT code, r²SCAN single point with density of states (21 atoms, 250 k-points, 1,458-point k-mesh for the density of states): 1.8 min on 16 vCPUs (AMD EPYC)."]}}